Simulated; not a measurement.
{"title": "On β-ZrF₄(100) with one added ZrF₄ unit, one Zr atom takes 3 CF₃COO in exchange for the surface's halide", "sort": "ligand exchange", "process": "A model of a step in thermal atomic layer etching. Materials and reagents are varied systematically, so this pair needn't be a known or workable etch.", "surface": "β-ZrF₄(100) with one added ZrF₄ unit. The reacting atom is the added Zr. As prepared it has 6 F as neighbours, of which 2 F are terminal. But the starting surface here is a rebuilt form that a search found, 0.06 eV below the prepared one in r²SCAN+rVV10, in which the Zr atom has 6 F as neighbours.", "notation": "Each energy is that of its equation's right side less the left, so it's negative where energy is released. What isn't in square brackets is a gas.", "series": [{"series": "On fluorides and fluorinated surfaces, a metal atom takes 3 CF₃COO in exchange for the surface's halide", "what_changes": "the surface", "here": "β-ZrF₄(100) with one added ZrF₄ unit"}, {"series": "On β-ZrF₄(100) with one added ZrF₄ unit, one Zr atom takes 3 of an anionic ligand in exchange for the surface's halide", "what_changes": "the ligand", "here": "CF₃COO"}, {"series": "On β-ZrF₄(100) with one added ZrF₄ unit, one Zr atom takes one CF₃COO after another", "what_changes": "their number", "here": 3}], "method": {"slab": "The slab was cut from the crystal, at r²SCAN+rVV10's lattice, as a stoichiometric and nonpolar one whose ending the learned potential PET-MAD chose. Both its sides were relaxed in r²SCAN+rVV10 before its lowest atoms were held. One formula unit was then put on top, in the lowest place that the potential found, as a model of a rough surface. A search with that potential then led to a lower form of its top, which DFT confirmed and relaxed. For this record DFT relaxed all but the 54 held atoms of the slab's 165 (Zr₃₃F₁₃₂), in a periodic cell of 12.59 by 12.59 Å at 75° (1.54 nm²) that is 35 Å high.", "dft": "Plane-wave PAW DFT in our DFT code, with a cutoff of 570 eV (around which the plane waves fade out), the Γ point alone, Gaussian smearing of 0.02 eV and a dipole correction. Each gas is one molecule in a box, at the same cutoff. Structures were converged on r²SCAN+rVV10's own forces, to 0.03 eV/Å unless a doubt says otherwise, by our optimiser, in which a learned potential only chooses the next point. Each energy is then a single point with a search for lower electronic states, magnetic ones included. The values in HSE06-D3(BJ), rev-vdW-DF2, RPBE and ωB97M-V are such single points on r²SCAN+rVV10's structures, and not those methods' own minima or saddles. RPBE has no dispersion term, so can put a state that dispersion binds, as it does a large adsorbed molecule, far too high.", "search": "Each changed surface was searched with the potential PET-MAD-S 1.6, learned from r²SCAN without spin, with D3(BJ) added, in 432 to 576 relaxations from random starts, short hot dynamics, ligands placed anew and hops of anions. Only forms in which every ligand is whole and bonded to the reacting atom, and no other metal atom has moved by over 1.6 Å, were counted. Those counts include a deeper search, from new starts and with more moves of anions, for the surface with 2 CF₃COO on its Zr atom and 2 F fewer, the surface with 3 CF₃COO on its Zr atom and 3 F fewer and the surface without its Zr atom and 4 F. The vacancy was also searched without the limit on moves, which gained 0.1 eV at most. More starts were then made from these states' forms and their relatives' (with other ligands, or more or fewer, on this slab or a like one), and most were first relaxed and ranked with a second learned potential. Such a start led DFT to the given form of [the starting surface]. This record's counts and times leave out that ranking, and the starts that weren't kept. Molecules' shapes and spins were searched with the learned potential OrbMol-v2. DFT relaxed the lowest one or few of each, and its own lowest is given. A lower form may exist.", "crystal": "The bulk crystal is ZrF₄ in the space group C2/c, relaxed in r²SCAN+rVV10, with a 3×3×4 mesh of k-points."}, "known_errors": ["This sort missed our check against the temperatures at which chlorosilanes and TiCl₄ begin to etch fluoride powders, which tests only an order. Over 17 cases, the energy of an atom's whole removal from one flat face in r²SCAN+rVV10 put 28 of 38 like pairs (74%) in the measured order, where the mark was 75% and chance gives 50%. Those cases rest on seven slabs, and no other ligand or sort of surface was tested.", "A search with twice the effort and another seed led DFT to a form of one of the changed surfaces over 0.1 eV lower in 11 of 46 repeated cases (by up to 1.33 eV). Those repeats were made without any deeper search. On halides, slabs with 1.5 to 2.1 times the atoms changed 12 cases' energies by 0.076 eV on average (2.1% of their mean size), and by at most 0.22. VASP, on the same structures and where it found the same total moments, changed 26 cases' energies by 0.035 eV on average (1.3% of their mean size), and by at most 0.18. A finer k-mesh changed 24 cases' energies by 0.007 eV on average (0.2% of their mean size), and by at most 0.08.", "With two or more ligands on the atom, one search alone can miss a far lower form. ", "Molecules and crystals passed our check of the changes between like cases, against measured or tabulated enthalpies, which include the vibrations that these energies lack. r²SCAN+rVV10's mean errors, with their shares of the enthalpies' mean size, were 0.17 eV (5%) for 19 sublimations of halides, 0.10 eV (9%) for 13 gaseous dimers and adducts, 0.31 eV (33%) for 9 gas reactions that each exchange two to four F for Cl (half of it from InF₃ alone) and 0.33 eV (35%) for 4 reactions that form gaseous acetylacetonates. In the first two groups its values mostly lie above the enthalpies. On r²SCAN+rVV10's structures the four shares were 4, 8, 50 and 52% in HSE06-D3(BJ); 11, 10, 39 and 46% in rev-vdW-DF2; 43, 42, 41 and 53% in RPBE; 4, 5, 35 and 24% in ωB97M-V.", "Energies are electronic ones, extrapolated to no smearing, with no zero-point, thermal or entropy terms and no spin–orbit coupling. They hold for this slab and coverage, and the slab's size wasn't varied for this case.", "These are differences between minima. No barrier was calculated, nor any decomposition of the ligands, and each gas is the one written molecule, though some would condense or form larger ones."], "values": [{"quantity": "energy to take up the last ligand from its acid", "definition": "[the surface with 2 CF₃COO on its Zr atom and 2 F fewer] + CF₃COOH → [the surface with 3 CF₃COO on its Zr atom and 3 F fewer] + HF", "eV": {"r²SCAN+rVV10": -0.03, "HSE06-D3(BJ)": -0.09, "rev-vdW-DF2": -0.04, "RPBE": 0.24, "ωB97M-V": -0.08}, "agreement": "The 4 methods with dispersion agree on the sign, and span 0.06 eV."}, {"quantity": "energy for the atom to leave with its ligands", "definition": "[the surface with 3 CF₃COO on its Zr atom and 3 F fewer] → [the surface without its Zr atom and 4 F] + ZrF(CF₃COO)₃", "eV": {"r²SCAN+rVV10": 3.61, "HSE06-D3(BJ)": 3.15, "rev-vdW-DF2": 2.74, "RPBE": -0.05, "ωB97M-V": 3.75}, "agreement": "The 4 methods with dispersion agree on the sign, and span 1.01 eV, or 28% of r²SCAN+rVV10's value. RPBE, without dispersion, has the opposite sign to r²SCAN+rVV10."}, {"quantity": "energy for the atom to leave as its plain halide", "definition": "[the starting surface] → [the surface without its Zr atom and 4 F] + ZrF₄", "eV": {"r²SCAN+rVV10": 2.1, "HSE06-D3(BJ)": 1.54, "rev-vdW-DF2": 1.21, "RPBE": -0.87, "ωB97M-V": 2.12}, "agreement": "The 4 methods with dispersion agree on the sign, and span 0.91 eV, or 43% of r²SCAN+rVV10's value. RPBE, without dispersion, has the opposite sign to r²SCAN+rVV10."}, {"quantity": "energy of the whole removal from this site", "definition": "[the starting surface] + 3 CF₃COOH → [the surface without its Zr atom and 4 F] + ZrF(CF₃COO)₃ + 3 HF", "eV": {"r²SCAN+rVV10": 2.64, "HSE06-D3(BJ)": 2.18, "rev-vdW-DF2": 1.96, "RPBE": 0.46, "ωB97M-V": 2.64}, "agreement": "The 4 methods with dispersion agree on the sign, and span 0.68 eV, or 26% of r²SCAN+rVV10's value. RPBE, without dispersion, has the same sign as r²SCAN+rVV10."}, {"quantity": "energy of the whole removal from the bulk crystal", "definition": "[one Zr atom's share of the bulk crystal] + 3 CF₃COOH → ZrF(CF₃COO)₃ + 3 HF", "eV": {"r²SCAN+rVV10": 3.13, "HSE06-D3(BJ)": 2.93, "rev-vdW-DF2": 2.63, "RPBE": 1.7, "ωB97M-V": 3.14}, "agreement": "The 4 methods with dispersion agree on the sign, and span 0.51 eV, or 16% of r²SCAN+rVV10's value. RPBE, without dispersion, has the same sign as r²SCAN+rVV10."}], "notes": ["HSE06-D3(BJ), rev-vdW-DF2 and above all RPBE put the prepared surface below the rebuilt one, which shifts their values wherever only one side is rebuilt."], "states": {"about": "All of these are r²SCAN+rVV10's, unless a key names another method. An atom's number is its place in the cell, and a bonded neighbour is any atom within about 1.3 times the sum of the covalent radii. A slab's gap and edges are those of the whole thin slab at its k-points, surface states and underside included, so they aren't the material's own. Where a molecule has no bound empty level, its LUMO is a state of its box. The dipole is the whole cell's, and is positive where its positive end is on top. Numbers differ from state to state. Positions are those of the reacting atom, its ligands and their bonded neighbours, or of the atoms around a vacancy, with the vacuum along +z.", "each": [{"state": "the starting surface", "formula": "Zr₃₃F₁₃₂", "other_starts_relaxed_by_dft_lie_higher_by_eV": [0.06], "bonded_neighbours_Å": {"Zr161": "F164 1.88, F146 2.00, F165 2.04, F162 2.07, F141 2.07, F163 2.08"}, "bonds_that_tie_it_to_the_surface_Å": {"Zr161": [2.0, 2.04, 2.07, 2.07, 2.08]}, "bader_charges_e": {"Zr161": 2.88}, "gap_eV": {"r²SCAN+rVV10": 5.35, "HSE06-D3(BJ)": 6.89}, "band_edges_from_the_vacuum_eV": {"r²SCAN+rVV10": {"highest_filled": -10.2, "lowest_empty": -4.84}, "HSE06-D3(BJ)": {"highest_filled": -11.37, "lowest_empty": -4.48}}, "dipole_e_Å": 0.36, "positions_Å": "F141 9.02 8.54 17.37; F146 10.94 7.50 18.76; Zr161 9.47 8.69 19.39; F162 7.69 9.72 19.18; F163 10.50 10.39 18.79; F164 9.75 8.88 21.24; F165 8.31 7.00 19.41"}, {"state": "the surface with 2 CF₃COO on its Zr atom and 2 F fewer", "formula": "Zr₃₃C₄O₄F₁₃₆", "other_starts_relaxed_by_dft_lie_higher_by_eV": [0.21, 0.56, 0.6, 0.7], "bonded_neighbours_Å": {"Zr160": "F162 1.88, F161 2.07, F163 2.09, F146 2.10, F141 2.19, O164 2.18, O171 2.20"}, "bonds_that_tie_it_to_the_surface_Å": {"Zr160": [2.07, 2.09, 2.1, 2.19]}, "ligands'_bonds_to_metal_atoms_Å": ["CF₃COO: O164–Zr160 2.18, O170–Zr26 2.15", "CF₃COO: O171–Zr160 2.20, O177–Zr23 2.11"], "rise_from_its_starting_place_Å": 0.32, "bader_charges_e": {"Zr160": 2.87, "O164": -1.25, "O170": -1.23, "O171": -1.22, "O177": -1.24, "sum over the ligands": -1.35}, "gap_eV": {"r²SCAN+rVV10": 4.43, "HSE06-D3(BJ)": 5.77}, "dipole_e_Å": 0.24}, {"state": "the surface with 3 CF₃COO on its Zr atom and 3 F fewer", "formula": "Zr₃₃C₆O₆F₁₃₈", "other_starts_relaxed_by_dft_lie_higher_by_eV": [0.12, 0.46, 0.57, 0.58, 0.58], "bonded_neighbours_Å": {"Zr160": "F141 1.89, F146 2.09, F161 2.11, F162 2.12, O163 2.15, O177 2.22, O170 2.22"}, "bonds_that_tie_it_to_the_surface_Å": {"Zr160": [2.09, 2.11, 2.12]}, "ligands'_bonds_to_metal_atoms_Å": ["CF₃COO: O163–Zr160 2.15, O169–Zr26 2.19", "CF₃COO: O170–Zr160 2.22, O176–Zr23 2.11", "CF₃COO: O177–Zr160 2.22, O183–Zr21 2.06"], "rise_from_its_starting_place_Å": 0.6, "bader_charges_e": {"Zr160": 2.85, "O163": -1.25, "O169": -1.23, "O170": -1.23, "O176": -1.25, "O177": -1.23, "O183": -1.27, "sum over the ligands": -2.04}, "gap_eV": {"r²SCAN+rVV10": 4.4, "HSE06-D3(BJ)": 5.72}, "band_edges_from_the_vacuum_eV": {"r²SCAN+rVV10": {"highest_filled": -9.25, "lowest_empty": -4.85}, "HSE06-D3(BJ)": {"highest_filled": -10.21, "lowest_empty": -4.49}}, "dipole_e_Å": 0.38, "positions_Å": "Zr21 5.86 9.68 17.77; Zr23 11.13 11.12 17.09; Zr26 12.41 7.20 17.07; F141 10.20 7.23 21.37; F146 10.99 7.26 18.60; Zr160 10.05 8.50 19.98; F161 9.85 9.74 18.29; F162 8.53 7.34 19.06; O163 12.16 8.80 20.28; C164 13.24 8.25 19.96; C165 14.29 8.16 21.10; F166 14.29 9.27 21.84; F167 15.51 7.95 20.63; F168 13.94 7.13 21.88; O169 13.54 7.71 18.88; O170 10.37 10.56 20.74; C171 10.99 11.53 20.26; C172 11.20 12.77 21.17; F173 12.50 13.08 21.20; F174 10.52 13.80 20.66; F175 10.77 12.54 22.40; O176 11.48 11.65 19.10; O177 8.23 9.14 21.08; C178 7.19 9.69 20.73; C179 6.19 10.13 21.83; F180 6.17 9.25 22.83; F181 6.58 11.32 22.29; F182 4.96 10.24 21.33; O183 6.87 9.97 19.54"}, {"state": "CF₃COOH", "formula": "C₂HO₂F₃", "bonded_neighbours_Å": {"H1": "O2 0.97"}, "bader_charges_e": {"H1": 0.61, "O8": -1.18}}, {"state": "HF", "formula": "HF", "bonded_neighbours_Å": {"H1": "F2 0.92"}, "bader_charges_e": {"H1": 0.72, "F2": -0.72}}, {"state": "the surface without its Zr atom and 4 F", "formula": "Zr₃₂F₁₂₈", "other_starts_relaxed_by_dft_lie_higher_by_eV": [0.28], "bonded_neighbours_Å": {"F141": "Zr21 1.88", "F160": "Zr23 1.87", "Zr21": "F141 1.88, F142 1.91, F114 2.12, F111 2.14, F127 2.17, F110 2.21, F128 2.25", "Zr30": "F147 1.87, F128 2.02, F117 2.04, F134 2.04, F139 2.05, F109 2.12", "Zr26": "F148 1.87, F118 2.07, F122 2.08, F120 2.08, F125 2.10, F126 2.15, F121 2.20", "Zr22": "8 F at 2.07 to 2.14"}, "gap_eV": {"r²SCAN+rVV10": 5.56, "HSE06-D3(BJ)": 7.06}, "dipole_e_Å": 0.02, "positions_Å": "Zr21 5.99 9.62 17.95; Zr22 8.85 8.41 15.14; Zr26 12.36 7.21 17.04; Zr30 7.30 5.73 17.91; F141 6.92 10.15 19.50; F160 11.33 11.30 18.92"}, {"state": "ZrF(CF₃COO)₃", "formula": "ZrC₆O₆F₁₀", "other_starts_relaxed_by_dft_lie_higher_by_eV": [0.07], "bonded_neighbours_Å": {"Zr1": "F2 1.88, O23 2.18, O9 2.19, O16 2.20, O3 2.25, O17 2.25, O10 2.25, C18 2.55, C4 2.55, C11 2.55"}, "bader_charges_e": {"Zr1": 2.72, "F2": -0.66, "O3": -1.21, "O9": -1.21, "O10": -1.23, "O16": -1.2, "O17": -1.21, "O23": -1.21}, "homo_lumo_gap_eV": {"r²SCAN+rVV10": 5.27, "HSE06-D3(BJ)": 6.66}, "positions_Å": "Zr1 10.30 9.21 10.83; F2 11.31 7.94 11.79; O3 9.73 10.40 12.64; C4 8.59 9.86 12.61; C5 7.55 10.17 13.69; F6 7.53 9.15 14.57; F7 7.84 11.29 14.34; F8 6.34 10.29 13.15; O9 8.30 9.03 11.70; O10 9.84 11.16 9.81; C11 11.00 11.56 10.12; C12 11.42 12.98 9.71; F13 10.62 13.87 10.31; F14 11.30 13.12 8.39; F15 12.68 13.23 10.06; O16 11.79 10.82 10.77; O17 11.30 8.80 8.86; C18 10.29 8.13 8.52; C19 10.22 7.45 7.14; F20 9.17 7.91 6.46; F21 11.32 7.67 6.44; F22 10.08 6.13 7.31; O23 9.30 8.02 9.30"}, {"state": "ZrF₄", "formula": "ZrF₄", "bonded_neighbours_Å": {"Zr1": "F5 1.90, F3 1.90, F2 1.90, F4 1.90"}, "bader_charges_e": {"Zr1": 2.75, "F5": -0.69}}]}, "run_times": ["r²SCAN+rVV10 relaxation in our DFT code, with the learned potential PET-MAD choosing the steps, 17 runs (160 to 183 atoms): 61 to 268 s each on 16 vCPUs (AMD EPYC, AMD EPYC 9755, Intel Xeon, Intel Xeon 6975P-C).", "r²SCAN+rVV10 single point in our DFT code, with a search for lower electronic states, 17 runs (160 to 183 atoms): 142 to 736 s each on 16 vCPUs (AMD EPYC, AMD EPYC 9755, Intel Xeon).", "search for low forms with the learned potential PET-MAD and D3(BJ), 9 runs (160 to 183 atoms): 2,609 to 5,737 s each on 16 vCPUs (AMD EPYC, Intel Xeon).", "search for low forms with the learned potential PET-MAD and D3(BJ) (165 atoms): 3,458 s on 32 vCPUs (AMD EPYC).", "rev-vdW-DF2 single point in our DFT code, with a search for lower electronic states, 5 runs (160 to 183 atoms): 88 to 187 s each on 16 vCPUs (AMD EPYC, AMD EPYC 9755).", "RPBE single point in our DFT code, with a search for lower electronic states, 5 runs (160 to 183 atoms): 77 to 146 s each on 16 vCPUs (AMD EPYC, AMD EPYC 9755).", "HSE06-D3(BJ) single point in our DFT code, with a search for lower electronic states, 3 runs (165 to 183 atoms): 23 to 30 s each on one H100.", "ωB97M-V single point in our DFT code, with a search for lower electronic states, 3 runs (165 to 183 atoms): 79 to 86 s each on one H100.", "search for a molecule's low forms with the learned potential OrbMol-v2, 4 runs (2 to 23 atoms): 13 to 46 s each on 8 vCPUs (AMD EPYC, Intel Xeon).", "r²SCAN+rVV10 relaxation of a molecule in our DFT code, with the learned potential OrbMol-v2 choosing the steps, 5 runs (2 to 23 atoms): 12 to 121 s each on 16 vCPUs (AMD EPYC, Intel Xeon).", "r²SCAN+rVV10 single point of a molecule in our DFT code, with a search for lower electronic states, 3 runs (2 to 8 atoms): 32 to 44 s each on 8 vCPUs (AMD EPYC).", "rev-vdW-DF2 single point of a molecule in our DFT code, with a search for lower electronic states, 3 runs (2 to 8 atoms): 18 to 27 s each on 8 vCPUs (AMD EPYC).", "RPBE single point of a molecule in our DFT code, with a search for lower electronic states, 3 runs (2 to 8 atoms): 9 to 14 s each on 8 vCPUs (AMD EPYC).", "HSE06-D3(BJ) single point of a molecule in our DFT code, with a search for lower electronic states, 2 runs (5 to 8 atoms): 12 to 15 s each on one H200.", "ωB97M-V single point of a molecule in our DFT code, with a search for lower electronic states, 2 runs (5 to 8 atoms): 14 to 19 s each on one H200.", "HSE06-D3(BJ) single point of a molecule in our DFT code, with a search for lower electronic states (2 atoms): 19 s on 8 vCPUs (AMD EPYC).", "ωB97M-V single point of a molecule in our DFT code, with a search for lower electronic states (2 atoms): 66 s on 8 vCPUs (AMD EPYC).", "HSE06-D3(BJ) single point in our DFT code, with a search for lower electronic states, 2 runs (160 atoms): 21 to 22 s each on one H200.", "ωB97M-V single point in our DFT code, with a search for lower electronic states, 2 runs (160 atoms): 59 to 61 s each on one H200.", "r²SCAN+rVV10 single point of a molecule in our DFT code, with a search for lower electronic states, 2 runs (23 atoms): 61 to 224 s each on 16 vCPUs (AMD EPYC, Intel Xeon).", "rev-vdW-DF2 single point of a molecule in our DFT code, with a search for lower electronic states (23 atoms): 60 s on 16 vCPUs (Intel Xeon).", "RPBE single point of a molecule in our DFT code, with a search for lower electronic states (23 atoms): 24 s on 16 vCPUs (AMD EPYC).", "HSE06-D3(BJ) single point of a molecule in our DFT code, with a search for lower electronic states (23 atoms): 226 s on 16 vCPUs (Intel Xeon).", "ωB97M-V single point of a molecule in our DFT code, with a search for lower electronic states (23 atoms): 307 s on 16 vCPUs (AMD EPYC).", "r²SCAN+rVV10 single point of the bulk crystal in our DFT code, with a search for lower electronic states (30 atoms): 18 s on 16 vCPUs (AMD EPYC).", "rev-vdW-DF2 single point of the bulk crystal in our DFT code, with a search for lower electronic states (30 atoms): 11 s on 16 vCPUs (AMD EPYC).", "RPBE single point of the bulk crystal in our DFT code, with a search for lower electronic states (30 atoms): 10 s on 16 vCPUs (AMD EPYC).", "HSE06-D3(BJ) single point of the bulk crystal in our DFT code, with a search for lower electronic states (30 atoms): 23 s on one H200.", "ωB97M-V single point of the bulk crystal in our DFT code, with a search for lower electronic states (30 atoms): 36 s on one H200."]}